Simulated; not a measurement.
{"material": "amorphous Mo₆₄Nb₃₆", "nominal_atomic_percent": {"Mo": 64.0, "Nb": 36.0}, "how_its_cells_were_made": "The learned potential PET-MAD-S 1.6 cooled 6 melts of about 100 atoms (starting temperature 2100 to 2300 K) at 17 to 170 K/ps, with its pressure corrected to DFT's, to 45% of their starting temperature, and then to 300 K in a few ps. VASP, in r²SCAN at one k-point, without spin, then relaxed each glass's atoms and volume at 0 K. So fast a quench leaves more disorder than a real glass has, and the composition may really crystallise or unmix.", "cell": "Number 1 of 5. One cell's values scatter about the glass's.", "atoms_in_the_cell": {"Mo": 64, "Nb": 36}, "structure": {"method": "A learned potential's quench, relaxed in r²SCAN by VASP.", "cubic_cell_side_angstrom": 11.929, "positions_angstrom": {"Mo": [[11.68, 0.43, 10.43], [10.52, 5.01, 0.36], [1.67, 11.14, 6.58], [7.59, 8.09, 2.57], [0.57, 6.88, 7.85], [6.11, 1.74, 9.89], [11.85, 6.74, 1.92], [7.05, 10.98, 8.61], [2.06, 7.56, 0.85], [8.93, 1.02, 9.29], [9.72, 10.32, 8.97], [4.34, 4.49, 3.91], [6.14, 9.78, 0.74], [6.32, 3.46, 5.5], [5.67, 9.06, 9.75], [8.46, 4.43, 4.73], [1.81, 7.26, 10.14], [11.79, 9.41, 1.61], [7.85, 8.96, 7.23], [0.74, 10.52, 4.19], [2.34, 5.57, 2.86], [9.69, 5.07, 7.34], [4.0, 6.86, 5.17], [3.86, 3.49, 10.94], [0.12, 4.28, 2.63], [3.84, 2.13, 8.75], [3.97, 4.02, 6.43], [3.78, 6.59, 7.81], [2.5, 1.38, 11.51], [9.44, 7.67, 0.79], [6.41, 4.5, 11.11], [7.55, 0.58, 1.96], [9.97, 0.73, 0.6], [1.95, 8.38, 6.32], [5.11, 8.7, 7.14], [7.79, 3.78, 8.81], [2.0, 3.02, 4.58], [9.69, 5.81, 3.08], [0.06, 1.61, 2.93], [10.36, 8.58, 3.52], [9.34, 2.55, 6.84], [1.08, 2.62, 9.57], [8.69, 10.17, 1.55], [3.88, 8.96, 11.78], [2.35, 4.66, 8.74], [11.47, 0.61, 7.91], [6.2, 8.42, 4.83], [4.31, 1.09, 5.74], [1.84, 5.36, 5.72], [2.07, 1.82, 6.85], [4.01, 0.01, 1.26], [10.6, 10.22, 11.43], [9.59, 2.87, 2.39], [0.28, 9.69, 8.77], [5.49, 1.93, 0.39], [5.31, 4.33, 8.57], [10.81, 3.42, 4.75], [8.02, 5.21, 1.25], [11.73, 0.99, 5.46], [11.67, 5.23, 9.68], [8.2, 8.75, 10.57], [1.54, 10.07, 11.28], [2.76, 9.95, 2.15], [6.77, 6.76, 9.04]], "Nb": [[7.55, 11.58, 11.2], [6.45, 7.21, 0.1], [11.37, 6.34, 5.33], [1.5, 8.0, 3.76], [4.53, 5.1, 1.12], [8.36, 10.12, 4.44], [6.31, 11.1, 5.84], [3.68, 9.86, 4.94], [1.52, 4.94, 11.86], [11.3, 7.7, 10.85], [8.01, 1.42, 4.48], [6.69, 1.59, 7.35], [8.35, 2.67, 11.72], [0.09, 3.64, 7.11], [6.58, 5.98, 6.57], [10.29, 3.11, 9.6], [5.01, 1.76, 3.39], [11.08, 9.41, 6.18], [5.7, 10.77, 3.13], [6.77, 3.32, 2.38], [4.18, 6.32, 10.48], [4.47, 7.8, 2.59], [9.89, 7.59, 8.16], [8.79, 7.33, 5.31], [2.64, 2.84, 1.75], [4.39, 11.42, 7.79], [8.84, 5.85, 10.42], [6.51, 5.97, 3.57], [2.54, 0.46, 3.77], [2.95, 9.21, 8.85], [2.07, 0.02, 9.15], [9.12, 11.75, 6.61], [10.21, 11.72, 3.43], [0.87, 11.83, 1.2], [4.57, 11.42, 10.63], [11.8, 2.67, 0.28]]}}, "density": {"method": "The volume that VASP's r²SCAN gave after the learned potential's quench.", "known_error": "Against 31 measured amorphous metals it was 3% high on average, and its root-mean-square error in a change was 9%.", "g_per_cm3": 9.28}, "resistivity": {"method": "Calculated by the Kubo–Greenwood formula, in r²SCAN without spin, by our plane-wave PAW DFT code, at 500 eV on a shifted 3×3×3 mesh. The formula's delta function is broadened to a half-width of 0.1 eV at 1/e of its height. The conductivity is averaged over the axes. The structure is VASP's relaxed one, with no thermal motion, so the temperature enters only by the Fermi function. Spin–orbit coupling, localisation beyond the cell, and a real sample's impurities, voids and surfaces are left out.", "known_error": "It narrowly missed our bar on 93 measured amorphous metals with under 40% of Mn, Fe and Co. It was about 10% low on average, and the root-mean-square error of the logarithm was 26% (32% among films), against 53% for one constant. By a split made afterwards, the 71 that are based on transition metals give 21% against 28%, with 83% of clearly different pairs in the right order, where our bar is 85%. All ten that measure over 300 µΩ cm came out at 0.4 to 0.7 of that. Only one of the 93 held nitrogen, and none was a boride or phosphide of an early transition metal.", "at_300_k_microohm_cm": 103.0, "at_other_broadenings_microohm_cm": {"0.05 eV": 110.0, "0.2 eV": 101.0, "0.4 eV": 99.2}, "notes_on_the_results": {"cautions": ["Among the checked alloys that were calculated at 100 to 200 µΩ cm, one constant did as well as this method (22%), so a small difference from another such alloy may not be real."]}}, "density_of_states": {"method": "Our sums over the same levels, in r²SCAN without spin, by our plane-wave PAW DFT code, each broadened by exp(−x²/s²) with s = 0.15 eV, and counting both spins.", "known_error": "It wasn't checked against measurements. A measured Sommerfeld coefficient is larger than the bare one, by the electrons' coupling to vibrations and spins.", "at_the_fermi_level_per_ev_and_atom": 0.86}, "run_times": ["r²SCAN ground state and Kubo–Greenwood sums in our DFT code (100 atoms): 335 s on 16 vCPUs (AMD EPYC)."]}